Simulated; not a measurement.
{"formula": "LaBi3", "space_group": "I4/mmm", "property": "core-level shift in X-ray photoemission", "of": {"line": "Bi 4f", "reference": "bismuth, in space group 166"}, "method": {"name": "r²SCAN without spin–orbit coupling, with a core electron lifted to the Fermi level on one atom in a supercell of 36 atoms, and the valence electrons relaxed (ΔSCF). Our own script subtracts the reference crystal's result", "program": "VASP 6.6.1", "known_error": "In our tests on 43 lines of metals it missed the measured shifts by 0.3 eV on average, and Pd's and Pt's in intermetallics were about 0.6 too high."}, "notes": ["The sites of Bi are numbered as the structure lists them, and a value without a site is the mean over its atoms.", "A positive shift is a higher binding energy than the reference's. The initial-state part is from the level's depth in the ground state, and the screening part is positive where the hole is screened less well than in the reference. Satellites, vibrations and surfaces are left out.", "The level's depth is from the crystal's own cell, and the screening part from two runs of the supercell with the same settings, with the hole and without. There the hole's atom is a species of its own, and the others may have softer PAW files.", "The reference was calculated at its measured structure."], "caution": "Some of these results are doubtful; see the notes after them.", "structure": {"cell": {"a": 4.712, "c": 11.209}, "sites": [["La", "2a", 0, 0, 0], ["Bi", "2b", 0, 0, 0.5], ["Bi", "4d", 0, 0.5, 0.25]], "relaxed_in": "r²SCAN+rVV10", "starting_structure": "a calculated one from the Alexandria database"}, "values": {"binding_energy_from_the_fermi_level_eV": 156.49, "binding_energy_shift_eV": -0.51, "initial_state_part_eV": -0.12, "screening_part_eV": -0.38, "binding_energy_from_the_fermi_level_by_site_eV": {"Bi1": 156.27, "Bi2": 156.61}, "binding_energy_shift_by_site_eV": {"Bi1": -0.73, "Bi2": -0.39}, "initial_state_part_by_site_eV": {"Bi1": -0.32, "Bi2": -0.02}, "screening_part_by_site_eV": {"Bi1": -0.42, "Bi2": -0.37}, "counted_from": "the Fermi level", "reference_counted_from": "the Fermi level"}, "ground_state": {"method": "r²SCAN+rVV10", "program": "our DFT code", "energy_above_hull_meV_per_atom": 56, "magnetic_order": "none"}, "notes_on_the_results": {"notes": ["In the supercell of the reference, bismuth, the hole raises the Fermi level by 0.3 eV, so these energies may all be too low by up to that much.", "The remaining notes are on the crystal's structure and ground state.", "Another structure of this formula, one from the Materials Project in space group Pm-3m, lies 28 meV per atom below the crystal."]}, "run_times": {"this_property": ["VASP, r²SCAN ground state with its core levels, 2 runs: 60 s (2 atoms, 15×15×15 k-mesh) and 94 s (4 atoms, 1,600 k-points) on 16 vCPUs (AMD EPYC).", "VASP, r²SCAN ΔSCF core-level binding energy from a ground state and a core-hole run, 3 runs (3×3×3 k-mesh): from 3.5 min (32 atoms) to 6.1 min (36 atoms) on 16 vCPUs (AMD EPYC), summing to 15 min.", "Together these used 4.8 vCPU-hours.", "Its runs, timed or not, include those on its reference."]}}